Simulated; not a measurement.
{"formula": "La2PdAs2", "space_group": "P6_3/mmc", "property": "surface energy and work function", "of": {"face": "(1 0 -1 2)", "termination": "La, with half a plane of Pd at 0.24 Å and As at 1.37 Å beneath it as cut"}, "method": {"name": "r²SCAN+rVV10 on a slab", "program": "dft", "known_error": "In our r²SCAN tests, work functions were 0.2 eV too low on average and up to 0.7 (37 faces of 16 crystals), and five elements' mean surface energies within 21% of measurement; compounds' are untested."}, "notes": ["The surface stress is rough: in our test on one face of a metal, it went from 0.8 to 1.9 N/m with the mesh and the thickness.", "The cut isn't flat, but goes round some atoms.", "The cut breaks 13.5 La–As (3.10 to 3.22 Å), 8.1 La–Pd (3.22 Å), 2.7 La–La (3.97 Å) and 2.7 Pd–As (2.53 Å) bonds per nm², for the two new faces together.", "The slab is bare and stoichiometric. A learned potential (PET-OMat) chose its cut and starting positions, from which r²SCAN+rVV10 relaxed it. A reconstruction may have been missed, and no other thickness was tried."], "caution": "Some of these results are doubtful; see the notes after them.", "structure": {"cell": {"a": 4.387, "c": 15.065}, "sites": [["La", "4f", "1/3", "2/3", 0.6182], ["Pd", "2b", 0, 0, 0.25], ["As", "2a", 0, 0, 0], ["As", "2c", "1/3", "2/3", 0.25]], "relaxed_in": "r²SCAN+rVV10", "starting_structure": "a calculated one, made by putting other elements into a structure from the Materials Project or the Crystallography Open Database and relaxing it with the learned potential PET-OMat", "slab": {"atoms": 40, "thickness_A": 13.6, "surface_cell": {"a": 4.39, "b": 16.87, "gamma": 90.0}}}, "values": {"surface_energy_J_per_m2": 1.25, "work_function_eV": 2.48, "tensile_surface_stress_averaged_over_directions_N_per_m": 0.4, "outer_atoms_move_out_from_slab_middle_A": {"La": -0.17}}, "ground_state": {"method": "r²SCAN+rVV10", "program": "dft", "energy_above_hull_meV_per_atom": 3, "magnetic_order": "none"}, "notes_on_the_results": {"notes": ["Those differ slightly, which adds to the error of any difference between the runs, and can by itself fail a check."]}, "run_times": {"this_property": ["The learned potential PET-OMat, first guess at the structure, which DFT may not use (10 atoms): 5 s on 4 vCPUs (AMD EPYC).", "The learned potential PET-OMat, screening and relaxations of candidate slabs, 4 runs (at most 112 atoms): from 22 s (1 face) to 4.6 min (15 faces) on 16 vCPUs (AMD EPYC), summing to 9.4 min.", "r²SCAN+rVV10 relaxation in a fixed cell, 3 runs (cell with vacuum): from 43 s (20 atoms, 45 k-points, 6 steps) to 74 s (30 atoms, 27 k-points, 5 steps) on 16 vCPUs, summing to 2.8 min.", "r²SCAN+rVV10 single point, 6 runs: from 43 s (10 atoms, 936 k-points) to 2.3 min (40 atoms, 52 k-points, cell with vacuum) on 16 vCPUs (Intel Xeon), summing to 7.6 min.", "r²SCAN+rVV10 relaxation in a fixed cell (20 atoms, 45 k-points, cell with vacuum, 8 steps): 14 min on 16 vCPUs (Intel Xeon).", "r²SCAN+rVV10 single point (20 atoms, 104 k-points, cell with vacuum): 4.0 min on 16 vCPUs (Intel Xeon).", "Together these used 10 vCPU-hours.", "These runs were for 4 cuts of its faces together."]}}